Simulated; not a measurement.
{"step": "SiH3SiH2SiH2* → SiH3SiH2* + SiH2*", "face": "Mo₃Si(110)", "about": "Part of a network of reactions for the thermal atomic layer deposition of Mo3Si on itself. The slab was cut from the crystal at rev-vdW-DF2's lattice (a = 4.891 Å), and is 6.7 Å thick, with its lowest 44% of atoms held and Si outermost. In rev-vdW-DF2 it had the lowest surface energy of 15 endings of 5 low-index faces that aren't polar, each in its smallest cell, at chemical potentials midway between those of the film's equilibria with its two neighbouring solids. In rev-vdW-DF2's tests of this slab with Cl, CO and an adatom, a finer k-mesh than the energies' moved an energy of adsorption by up to 0.008 eV (0.5%), a wider cell (where the site was the same) by 0.005 eV (0.3%), and more held layers by 0.05 eV (3.1%), where the percentages are of those energies' mean size.", "method": "Plane-wave PAW DFT in our DFT code. rev-vdW-DF2 made the structures and vibrations, from starts that learned potentials proposed, and r²SCAN+rVV10, optB88-vdW and RPBE are single points on those structures. optB88-vdW is close kin to rev-vdW-DF2, so their agreement shows little, and RPBE has no dispersion, so it binds large fragments too weakly. A star marks what is adsorbed. Each fragment is alone in its cell on a clean face, where a film that grows is crowded and rough. Energies are electronic, with no zero-point energy unless they say so. The slab is Mo48Si24, with its lowest 32 atoms held, in a cell of 1.35 nm² by 25 Å, with a dipole correction. Its k-mesh is 2×2 shifted for structures and 3×3 shifted for energies, which are extrapolated from a Gaussian smearing of 0.2 eV. Each energy had a search for lower electronic states. rev-vdW-DF2's also tested for a magnet, and the other methods have spin only where it found one. Wavenumbers are with the slab held still, so by the reduced mass the stretch of a bond to one of its atoms is too low, by up to about half where that atom is much the lighter. Reactants and products are each at their lowest found, and apart, from runs that aren't among those timed here. Atoms count as bonded within 1.22 times the sum of their covalent radii plus 0.1 Å, and hollows of different stacking aren't told apart.", "search": "The learned potential PET-MAD began 18 scans and 40 guesses with the bonds half made, and refined the lowest, which it also tried at 24 other places. Another learned potential climbed from 32 copies of the lowest tops. DFT tried 2 of the lowest paths, and a lower one may exist. Moves between sites and conformers are taken to be faster than the step. One calculator jumped between all these structures, which is the likely cause of any warning on its trajectory's energy.", "known_errors": ["Against 15 barriers of small molecules on Ru, Rh, Ir and NiAl, derived from measurements (three are those of functionals that match molecular beams, one of them RPBE), the mean absolute error was 0.41 eV (46% of the mean size) in rev-vdW-DF2, 0.50 (55%) in r²SCAN+rVV10, 0.35 (39%) in optB88-vdW and 0.16 (18%) in RPBE. On average rev-vdW-DF2 put the 7 from the gas 0.56 eV (77%) too low, the 5 splittings on the surface 0.29 eV (31%) too low and the 3 recombinations 0.28 eV (22%) too high. In rev-vdW-DF2, 29 differences between them of over 0.2 eV (0.87 on average) were 58% off, and 86% had the right sign. So rev-vdW-DF2 missed our pass mark (0.2 eV and 25%, with differences under 50% off and 85% right in sign). RPBE met it. Trends between faces are barely tested. No measured case had a halogen, a precursor or a large ligand, or was on Mo or a silicide.", "A random 162 steps were searched again on PET-MAD alone, about three times as hard and from another seed. In rev-vdW-DF2 its top was over 0.1 eV lower (about 14% of a typical barrier) in 24, and that much higher in 11. Only 10 of the lower ones were converged saddles that lead to the products, and those were at most 0.5 eV lower.", "As a test of the program alone, VASP made r²SCAN+rVV10 single points on the same structures for 1099 steps of smaller fragments without spin. Its barriers differed from our DFT code's by a mean 0.004 eV (0.6% of their mean size), and by at most 0.03."], "outcome": "The top is a saddle that was converged on DFT's forces, with a negative curvature along its mode. DFT relaxations from its two sides gave the structures before and after it. Those could stop at 0.05 eV/Å, so either may be a shelf and no true minimum.", "top_above_the_reactants_eV": {"rev-vdW-DF2": 0.3, "r²SCAN+rVV10": 0.24, "optB88-vdW": 0.47, "RPBE": 0.47, "range": "0.23 eV, 62% of their mean size (0.23 eV without RPBE)"}, "reaction_energy_eV": {"rev-vdW-DF2": -0.96, "r²SCAN+rVV10": -1.04, "optB88-vdW": -0.83, "RPBE": -0.8, "range": "0.24 eV, 26% of their mean size (0.21 eV without RPBE)", "signs": "agree"}, "rates": {"about": "By transition-state theory, at kT/h over the highest in free energy of the top and the two sides, with no tunnelling, diffusion or count of equivalent paths. Where two fragments meet, a constant is per site, and is to be multiplied by both coverages. The adsorbate's atoms vibrate harmonically on a rigid slab, with imaginary modes and those under 50 cm⁻¹ raised to that, which understates the entropy of what is loosely bound.", "°C": [200, 300, 400], "forward": {"rev-vdW-DF2_zero_point_change_to_the_top_eV": -0.06, "rev-vdW-DF2_prefactor_over_the_top_at_300_°C_per_s": "7.9e+11", "log10_rate_constant_per_s": {"rev-vdW-DF2": [9.4, 9.8, 10.1], "r²SCAN+rVV10": [10.1, 10.4, 10.6], "optB88-vdW": [7.6, 8.3, 8.9], "RPBE": [7.5, 8.3, 8.9], "range": [2.6, 2.1, 1.7], "range_without_RPBE": [2.5, 2.1, 1.7]}}, "backward": {"rev-vdW-DF2_zero_point_change_to_the_top_eV": -0.06, "rev-vdW-DF2_prefactor_over_the_top_at_300_°C_per_s": "1.1e+13", "log10_rate_constant_per_s": {"rev-vdW-DF2": [0.2, 2.5, 4.1], "r²SCAN+rVV10": [0.0, 2.3, 4.0], "optB88-vdW": [-0.3, 2.1, 3.8], "RPBE": [0.0, 2.3, 4.0], "range": [0.5, 0.4, 0.3], "range_without_RPBE": [0.5, 0.4, 0.3]}}}, "in_rev-vdW-DF2": {"apart": {"SiH3SiH2SiH2*": "Si to 2 Mo and 1 Si; H to 1 Mo (×2); Si to 2 Mo and 2 Si", "SiH2*": "Si to 2 Mo and 2 Si; H to 1 Mo", "SiH3SiH2*": "Si to 2 Mo and 1 Si; H to 1 Mo (×2); Si to 2 Mo and 2 Si"}, "along_the_path": {"before": {"eV_against_the_top_on_the_structures_mesh": -0.11, "parting_Si1–Si4_Å": 2.43, "bonded": "Si to 2 Mo and 2 Si (×2); H to 1 Mo (×3); Si to 1 Si"}, "top": {"eV_against_the_top_on_the_structures_mesh": 0.0, "parting_Si1–Si4_Å": 2.68, "bonded": "Si to 3 Mo and 2 Si; H to 1 Mo (×3); Si to 1 Si; Si to 2 Mo and 2 Si"}, "after": {"eV_against_the_top_on_the_structures_mesh": -0.25, "parting_Si1–Si4_Å": 3.56, "bonded": "Si to 3 Mo and 2 Si; H to 1 Mo (×3); Si to 1 Si; Si to 2 Mo and 2 Si"}}, "at_the_top": {"bonds_to_the_slab_Å": {"Si1–Mo(s)": [2.47, 2.6, 3.09], "Si1–Si(s)": [2.47, 2.66], "H2–Mo(s)": [1.8], "Si4–Si(s)": [2.53], "Si7–Mo(s)": [2.63, 2.66], "Si7–Si(s)": [2.68, 2.76], "H9–Mo(s)": [1.82], "H10–Mo(s)": [1.84]}, "own_bonds_Å": {"Si1–H2": 1.82, "Si1–H3": 1.5, "Si1–Si4": 2.68, "Si4–H5": 1.5, "Si4–H6": 1.5, "Si4–Si7": 2.37, "Si7–H8": 1.5, "Si7–H9": 1.72, "Si7–H10": 1.7}, "bader_charge_e": -0.57, "bader_charges_e": {"Si1": 0.83, "Si4": 1.13, "Si7": 1.38}, "work_function_eV": {"clean": 4.7, "with_it": 4.54}, "d_band_centre_of_the_bonded_atoms_when_clean_eV": -0.33, "largest_move_of_a_slab_atom_Å": 0.15, "wavenumbers_cm-1": "70i 101 127 176 194 235 260 278 387 398 434 507 527 545 567 598 608 622 690 740 863 1045 1137 1428 1523 1581 2065 2081 2092 2135", "structure_Å": "Si1 0.00 0.00 0.94; H2 0.53 1.71 1.24; H3 -0.83 -0.11 2.18; Si4 2.15 -0.34 2.51; H5 1.47 0.55 3.50; H6 2.28 -1.74 3.02; Si7 4.22 0.48 1.69; H8 5.28 0.77 2.72; H9 4.81 -1.10 1.35; H10 3.69 2.07 1.39; Mo(s) 0.22 -0.94 -1.48; Mo(s) -1.77 0.54 -1.53; Mo(s) 0.62 1.87 -0.55; Si(s) 2.27 -0.19 -0.02; Si(s) -1.84 -1.69 0.03; Mo(s) 4.67 -0.98 -0.45; Mo(s) 3.84 2.02 -0.45; Si(s) 6.26 1.19 -0.03"}}, "notes": ["Past the top further bonds part, to give SiH3SiH2* + SiH* + H*, so the path doesn't end at the equation's products, and any backward rate follows only from detailed balance."], "run_times": ["a search for a fragment's poses with the learned potential PET-MAD (82 atoms): 605 s on 16 vCPUs (AMD EPYC).", "a search for a step's saddles with the learned potential PET-MAD (82 atoms): 834 s on 16 vCPUs (AMD EPYC).", "rev-vdW-DF2 search for a saddle and its ends in our DFT code, with the learned potential PET-MAD choosing the steps (82 atoms): 770 s on 16 vCPUs (AMD EPYC).", "rev-vdW-DF2 relaxation of a slab in our DFT code (72 atoms): 31 s on 16 vCPUs (AMD EPYC).", "rev-vdW-DF2 single point on a slab in our DFT code, with a search for lower electronic states, 3 runs (72 to 82 atoms): 15 to 430 s each on 16 vCPUs (AMD EPYC).", "r²SCAN+rVV10 single point on a slab in our DFT code, with a search for lower electronic states, 2 runs (72 to 82 atoms): 108 to 161 s each on 16 vCPUs (AMD EPYC).", "optB88-vdW single point on a slab in our DFT code, with a search for lower electronic states, 2 runs (72 to 82 atoms): 43 to 72 s each on 16 vCPUs (AMD EPYC).", "RPBE single point on a slab in our DFT code, with a search for lower electronic states, 2 runs (72 to 82 atoms): 35 to 49 s each on 16 vCPUs (AMD EPYC, Intel Xeon).", "searches for saddles and their ends with a learned potential, and not DFT (82 atoms): 25 s on one shared H100.", "rev-vdW-DF2 force constants of an adsorbate by finite differences in our DFT code, 2 runs (82 atoms): 426 to 530 s each on 16 vCPUs (AMD EPYC)."]}